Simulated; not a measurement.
{"formula": "CeIn3", "space_group": "Pm-3m", "property": "relaxed structure and ground state", "method": {"name": "LAK", "program": "VASP 6.6.1", "in_general": "The crystal is relaxed with density functional theory in VASP, a plane-wave PAW code, using LAK, a meta-GGA functional, with spin. DFT starts from a learned potential's guess (PET-MAD or PET-OMat) where that lies near the starting structure, and from the starting structure too where the guess goes far. A few collinear magnetic orders are tried wherever a moment survives, and the relaxation keeps the starting symmetry unless such an order lowers it. All this is at 0 K, for perfectly ordered crystals, without zero-point energy, spin–orbit coupling, a Hubbard U or long-range dispersion forces. VASP gives the energies, forces and stresses, and our own optimiser moves the atoms and the cell, with the stress corrected for the finite cutoff."}, "notes": ["Ce's 4f electrons are in the valence. Functionals often place such levels poorly, and we haven't tested LAK on them."], "caution": "Some of these results are doubtful; see the notes after them.", "structure": {"cell": {"a": 4.828}, "sites": [["Ce", "1a", 0, 0, 0], ["In", "3c", 0, 0.5, 0.5]], "relaxed_in": "LAK", "starting_structure": "a measured one from the Crystallography Open Database", "before_relaxation": {"space_group": "Pm-3m", "cell": {"a": 4.691}, "sites": [["Ce", "1a", 0, 0, 0], ["In", "3c", 0, 0.5, 0.5]]}}, "values": {"volume_Å3_per_atom": 28.14, "density_g_per_cm3": 7.15, "formation_energy_eV_per_atom": -0.573, "band_gap_eV": 0.0, "magnetic_order": "antiferromagnetic", "net_spin_moment_μB_per_formula_unit": 0.0, "largest_atomic_spin_moment_μB": 1.07}, "measured": ["Measured at an unlisted temperature: a = 4.691 Å (Moshopoulou et al., Acta Crystallographica B, 2006; COD 2100455). The relaxed volume is 9.0% larger."], "notes_on_the_results": {"notes": ["Relaxed CeIn₃: space group Pm-3m, 4 atoms in the primitive cell, 28.14 Å³ per atom, 7.15 g/cm³", "Neighbours: Ce has 12 In at 3.41 Å [cuboctahedron]. In has 4 Ce at 3.41 Å and 8 In at 3.41 Å [cuboctahedron].", "Formation energy: −0.573 eV per atom, from fcc Ce (space group Fm-3m, antiferromagnetic in LAK) and tetragonal In (space group I4/mmm).", "Magnetism: undecided, since the states that were compared may fill their orbitals differently. The results here are for the one that ends lowest, which is antiferromagnetic, with no net moment. Spins are opposed in 2/3 of the Ce–Ce pairs at 4.83 Å and in 2/3 at 6.83 Å. The spins form alternating (110) layers, 3.4 Å apart. The moments within atomic spheres, whose radii are about 0.4 of each atom's shortest bond and so grow with it, are Ce ±1.07 μB.", "This is the lowest state found from five collinear starts. On the structure to which parallel spins first relaxed, rougher runs with fewer k-points give the states these energies in meV per Ce, by the share of Ce–Ce pairs that are opposed: 1/3 at 4.82 Å, −90; this order (2/3 at 4.82 Å), −90; parallel, 0; all at 4.82 Å, +2.1. With each relaxed and with the full k-points, this state lies 163 meV per Ce below parallel spins. The order that is lowest in the list has no final run to set against this one, so the pattern of the opposed spins is in doubt. The list leaves out the state without moments, which lies at +252.", "In our runs on such 4f spins, the parallel order and the best opposed one mostly lie within a few meV, so a difference this large probably comes from another filling of the 4f orbitals. It isn't counted as a coupling of the spins, and the order is in doubt.", "Parallel spins gain 92 meV per Ce by a distortion that changes the crystal's symmetry, to which an opposed order led, and the comparison allows for that. Much of that gain may come from another filling of the f orbitals, and not from the atoms' moves.", "Band gap (LAK): none, so it is a metal. The density of states at the Fermi level, averaged over about 0.1 eV, is 0.64 per eV per atom."], "on_the_method": {"caveats": ["The order that is lowest in the list has no final run to set against this one, so the pattern of the opposed spins is in doubt.", "In our runs on such 4f spins, the parallel order and the best opposed one mostly lie within a few meV, so a difference this large probably comes from another filling of the 4f orbitals. It isn't counted as a coupling of the spins, and the order is in doubt."]}}, "run_times": {"this_calculation": ["VASP, LAK single point, 7 runs (light settings): from 79 s (4 atoms, 256 k-points) to 14 min (8 atoms, 128 k-points, spin-polarised) on 4 vCPUs (AMD EPYC), summing to 48 min.", "VASP, LAK single point, 2 runs (8 atoms, 200 k-points, spin-polarised): 7.5 to 9.2 min each on 16 vCPUs.", "The learned potential PET-OMat, finite-difference Hessian to precondition DFT's relaxation, 6 runs: from 7 s (8 atoms) to 11 s (4 atoms) on 4 vCPUs, summing to 54 s.", "VASP, LAK relaxation (4 atoms, 256 k-points, spin-polarised, 5 steps): 8.5 min on 4 vCPUs (AMD EPYC).", "VASP, LAK relaxation, 5 runs (spin-polarised): from 5.2 min (4 atoms, 11×11×11 k-mesh, 3 steps) to 26 min (8 atoms, 200 k-points, 4 steps) on 16 vCPUs, summing to 73 min.", "VASP, LAK single point with band energies (8 atoms, 200 k-points, bands at 73 k-points, spin-polarised): 9.1 min on 16 vCPUs (AMD EPYC).", "Together these used 30 vCPU-hours."]}}